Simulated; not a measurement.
{"formula": "KIn2TaCl8", "space_group": "P-1", "property": "relaxed structure and formation energy", "method": {"name": "r²SCAN+rVV10", "program": "dft", "known_error": "On layered crystals in our tests, it missed measured formation enthalpies by 0.08 eV per atom and volumes by 1.9% on average. Its competing phases and elements may have used any of our builds. Put on one zero, their energies agreed within 0.13 meV per atom in nine of ten, but about one magnetic run in fifty ended in another state."}, "notes": ["DFT took every step of the relaxation. No distortion of lower symmetry was looked for, except any that an order of spins or orbitals brings, so the crystal may be unstable against one.", "The values with spin–orbit coupling rest on a further run, with no atom moved. All the others leave it out.", "The hull is built from a list of measured and predicted phases of these elements, in the same method. Most of those were relaxed by a learned potential and then loosely by DFT, which in a few left the potential's cell as it was.", "In our tests the cohesive energies of 22 transition metals missed by 0.4 eV per atom on average, and a compound carries its elements' errors in proportion.", "A label such as Cl1 counts that element's sites, in the structure's order.", "The formation energy is relative to bcc K, fcc In, bcc Ta and Cl₂ molecules.", "Our list of phases has no other structure of this formula, so none was compared."], "caution": "Some of these results are doubtful; see the notes after them.", "structure": {"cell": {"a": 6.384, "b": 6.963, "c": 8.395, "alpha": 76.02, "beta": 80.62, "gamma": 75.72}, "sites": [["K", "1a", 0, 0, 0], ["In", "2i", 0.4308, 0.4457, 0.2627], ["Ta", "1b", 0, 0, 0.5], ["Cl", "2i", -0.0651, 0.2731, 0.2655], ["Cl", "2i", 0.0876, 0.2263, 0.6358], ["Cl", "2i", 0.3608, 0.9116, 0.3909], ["Cl", "2i", 0.4896, 0.7536, -0.0053]], "relaxed_in": "r²SCAN+rVV10", "before_relaxation": {"source": "a calculated one from the Alexandria database", "space_group": "P-1", "cell": {"a": 6.901, "b": 7.208, "c": 8.93, "alpha": 76.25, "beta": 78.45, "gamma": 83.34}, "sites": [["K", "1a", 0, 0, 0], ["In", "2i", 0.4628, 0.4338, 0.2494], ["Ta", "1b", 0, 0, 0.5], ["Cl", "2i", 0.0188, 0.2517, 0.2681], ["Cl", "2i", 0.1128, 0.208, 0.6299], ["Cl", "2i", 0.3296, 0.8936, 0.4153], ["Cl", "2i", 0.3892, 0.7405, 0.0011]]}}, "values": {"formation_energy_eV_per_atom": -1.537, "energy_above_hull_meV_per_atom": 70, "cohesive_energy_eV_per_atom": 3.62, "band_gap_eV": 0.93, "gap_is_direct": false, "least_direct_gap_eV": 1.12, "density_g_per_cm3": 3.49, "volume_Å3_per_atom": 29.07, "magnetic_order": "none", "formation_energy_with_spin_orbit_eV_per_atom": -1.533, "band_gap_with_spin_orbit_eV": 0.84, "least_direct_gap_with_spin_orbit_eV": 1.06, "dimensions_of_bonding": 2, "is_polar": false, "nearest_neighbours_Å": {"Ta–Cl": 2.33, "In–Cl": 2.75, "K–Cl": 3.11}, "neighbours": {"K": "6 Cl (2 at 3.11, 2 at 3.17 and 2 at 3.18 Å)", "In": "3 Cl (1 at 2.75, 1 at 2.76 and 1 at 3.15 Å, the nearest two 78° apart) [InCl₃, with angles of 78, 80 and 92°; 4 more Cl at 3.54 to 3.65 Å]", "Ta": "6 Cl (2 at 2.33, 2 at 2.37 and 2 at 2.39 Å) [TaCl₆ octahedron]", "Cl1": "1 Ta at 2.39 Å, 1 In at 3.15 Å and 1 K at 3.18 Å", "Cl2": "1 Ta at 2.37 Å and 1 K at 3.11 Å", "Cl3": "1 Ta at 2.33 Å", "Cl4": "2 In at 2.75 and 2.76 Å (102° apart) and 1 K at 3.17 Å"}, "lowest_mixture_of_other_formulas": [{"formula": "KInCl3", "space_group": "P-3", "share_of_atoms": 0.417, "formation_energy_eV_per_atom": -1.758, "structure_is_by_analogy": true}, {"formula": "InTa6Cl18", "space_group": "R-3", "share_of_atoms": 0.347, "formation_energy_eV_per_atom": -1.575, "structure_is_by_analogy": true}, {"formula": "InCl3", "space_group": "C2/m", "share_of_atoms": 0.181, "formation_energy_eV_per_atom": -1.461, "structure_is_by_analogy": true}, {"formula": "In7Cl9", "space_group": "Pa-3", "share_of_atoms": 0.056, "formation_energy_eV_per_atom": -1.137, "structure_is_from": "the Materials Project"}], "energy_above_that_mixture_meV_per_atom": 70}, "notes_on_the_results": {"notes": ["The crystal's relaxation moved far from the starting structure.", "Through its 3 Cl, In shares an edge with 1 In, and a corner with 1 Ta. Through its 6 Cl, Ta shares corners with 2 In. That count leaves out K.", "The strongest bonds, judged by their lengths, form layers, and the shortest contact between those is Cl–Cl at 3.36 Å.", "Started from a learned potential's guess instead, DFT relaxes the crystal into another form, which isn't clearly lower.", "No moments survive from a start with parallel spins.", "The band gap is indirect, from the zone-boundary point k = (0.5, 0.5, 0) to Γ. The least direct gap lies at the zone-boundary point k = (0.5, 0.5, 0). Here k is in the reciprocal axes of the conventional cell.", "At its size, the gap in r²SCAN+rVV10 is typically 20 to 40% too narrow, by our tests, and can be under half the real one."]}, "run_times": {"relaxation_and_ground_state": ["The learned potential PET-MAD, first guess at the structure, which DFT may not use (12 atoms): 16 s on 4 vCPUs (AMD EPYC).", "r²SCAN+rVV10 single point, 2 runs (12 atoms, spin-polarised): 6 s (24 k-points) and 11 s (30 k-points) on 16 vCPUs.", "r²SCAN+rVV10 single point (12 atoms, 45 k-points): 14 s on 4 vCPUs (Intel Xeon).", "r²SCAN+rVV10 relaxation, 7 runs (12 atoms): from 10 s (24 k-points, 2 steps) to 32 s (18 k-points, 11 steps) on 16 vCPUs (Intel Xeon), summing to 2.0 min.", "r²SCAN+rVV10 single point with band energies, 2 runs (12 atoms, 75 k-points): 10 s (bands at 14 k-points) and 16 s (bands at 203 k-points) on 16 vCPUs (Intel Xeon).", "r²SCAN+rVV10+SOC single point with band energies (12 atoms, 45 k-points, bands at 13 k-points): 22 s on 16 vCPUs (Intel Xeon).", "Together these used 51 vCPU-minutes."]}}